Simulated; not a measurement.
{"material": "amorphous Al₇₅Hf₂₅ oxynitride with 12% N", "nominal_atomic_percent": {"Al": 29.61, "Hf": 9.87, "N": 7.26, "O": 53.26}, "how_its_cells_were_made": "The learned potential PET-MAD-S 1.6 cooled 6 melts of about 99 atoms (starting temperature 3900 to 4400 K) at 85 to 96 K/ps, with its pressure corrected to DFT's, to 45% of their starting temperature, and then to 300 K in a few ps. VASP, in r²SCAN+rVV10 without spin, then relaxed each glass's atoms and volume at 0 K. Springs kept the hot anions from pairing. So fast a quench leaves more disorder than a real glass has, and the composition may really crystallise or unmix.", "cell": "Number 4 of 6. One cell's values scatter about the glass's.", "atoms_in_the_cell": {"Al": 30, "Hf": 10, "N": 8, "O": 53}, "structure": {"method": "A learned potential's quench, last relaxed in r²SCAN+rVV10 by our DFT code.", "cubic_cell_side_angstrom": 10.459, "positions_angstrom": {"Al": [[3.86, 3.71, 3.71], [6.4, 8.3, 5.17], [10.11, 10.14, 7.42], [1.42, 0.69, 9.95], [0.63, 3.88, 3.32], [2.57, 10.35, 6.93], [4.62, 7.64, 7.65], [2.14, 1.32, 4.63], [9.02, 8.35, 3.52], [9.64, 2.25, 5.84], [9.79, 8.89, 0.67], [3.56, 2.95, 10.34], [10.08, 0.94, 2.28], [7.58, 9.54, 7.41], [0.44, 3.37, 0.42], [3.18, 8.88, 4.02], [4.23, 5.72, 9.89], [9.78, 7.25, 8.25], [6.73, 3.41, 10.03], [4.5, 1.12, 2.54], [0.37, 9.92, 4.53], [9.32, 3.77, 8.16], [0.86, 6.64, 4.48], [6.87, 3.47, 6.37], [3.49, 9.11, 1.11], [6.66, 0.99, 4.99], [8.31, 5.66, 4.51], [2.27, 6.08, 7.28], [1.55, 3.85, 6.22], [3.89, 6.54, 4.62]], "Hf": [[6.73, 8.06, 10.3], [1.91, 8.4, 9.2], [7.31, 2.62, 2.78], [4.96, 0.35, 9.56], [5.81, 5.2, 1.93], [2.2, 5.95, 1.56], [8.62, 0.94, 10.14], [7.19, 5.89, 7.81], [4.17, 3.06, 6.94], [9.04, 5.64, 1.72]], "N": [[5.67, 2.29, 5.76], [1.25, 10.27, 8.27], [0.03, 0.15, 0.58], [7.01, 9.88, 5.73], [2.21, 9.86, 5.2], [10.01, 5.45, 3.68], [0.33, 5.18, 0.85], [2.43, 7.14, 3.59]], "O": [[5.2, 4.19, 10.35], [9.34, 10.02, 3.3], [4.78, 5.35, 3.72], [9.68, 2.74, 9.71], [4.8, 8.12, 4.42], [10.4, 8.15, 4.62], [8.32, 2.74, 7.0], [7.15, 6.59, 1.19], [3.24, 3.95, 5.34], [4.37, 1.55, 0.82], [10.17, 0.52, 5.87], [1.26, 5.59, 5.83], [6.22, 7.49, 6.76], [2.58, 4.37, 7.69], [3.41, 1.96, 3.61], [8.06, 7.29, 9.02], [3.23, 6.82, 8.81], [1.07, 7.33, 7.69], [6.67, 1.65, 9.84], [7.72, 7.38, 4.25], [0.19, 3.16, 7.11], [7.55, 5.07, 5.92], [9.19, 8.62, 7.2], [9.51, 7.66, 1.94], [2.88, 4.66, 0.07], [5.29, 3.28, 2.55], [5.68, 4.38, 7.46], [2.3, 4.35, 2.86], [7.72, 4.3, 8.97], [1.83, 2.35, 10.39], [2.9, 10.15, 10.24], [8.12, 9.42, 0.34], [3.79, 9.29, 7.85], [0.99, 0.7, 3.39], [2.7, 1.62, 6.4], [7.52, 4.79, 3.22], [10.44, 2.79, 2.09], [4.08, 2.04, 8.8], [0.79, 2.86, 4.79], [10.45, 8.02, 9.77], [5.57, 6.7, 9.07], [3.68, 6.74, 6.37], [6.13, 0.95, 3.26], [7.51, 3.91, 1.09], [5.12, 9.19, 0.46], [8.69, 0.32, 8.23], [8.28, 2.17, 4.5], [4.35, 6.39, 1.13], [3.67, 9.91, 2.63], [9.37, 5.59, 7.76], [8.38, 1.42, 1.67], [6.35, 9.52, 8.71], [2.25, 7.9, 0.76]]}}, "density": {"method": "The volume that VASP's r²SCAN+rVV10 gave after the learned potential's quench.", "known_error": "It was 4% from the measured density (root mean square) in 45 oxide glasses and dense films.", "g_per_cm3": 5.16}, "thermal_conductivity": {"method": "Calculated by the harmonic theory of Allen and Feldman, in r²SCAN+rVV10 without spin, by our plane-wave PAW DFT code. That relaxed the cell's atoms again at its volume, to 0.003 eV/Å, and found its force constants by perturbation theory, at 500 eV and Γ. They were interpolated to 4×4×4 wavevectors, with the long-ranged forces of the Born charges. A mode's diffusivity sums its couplings to the others by the heat flux, and we gave that sum's delta function a Gaussian's standard deviation of 1.4 meV, which is four spacings of the lower half of the modes. The modes have Bose–Einstein statistics, and the structure is frozen at every temperature. Anharmonicity, the long free paths of sound waves, any electrons' heat and a film's interfaces are left out.", "known_error": "It usually reads low, and it failed its check on films. For about 55 bulk oxide glasses at room temperature, it gave a median 0.8 of the measured value, and 0.65 to 1.1 for eight in ten. About a quarter of those were measured as diffusivities, which we multiplied by our own heat capacities. For 19 oxide and nitride films the median was 0.8 too, but that range was 0.5 to 1.6, and it predicted the changes between one laboratory's films no better than assuming none. In–Zn and In–Ga–Zn oxides read 0.45 to 0.75, and no oxide of Hf or Zr could be checked. Other temperatures are nearly unchecked, and the cold values can be much lower still, as Si₃N₄'s was at 100 K.", "at_300_k_w_per_m_k": 1.05, "along_x_y_and_z_at_300_k_w_per_m_k": [1.07, 1.12, 0.947], "by_temperature_w_per_m_k": {"100 K": 0.398, "150 K": 0.625, "200 K": 0.807, "250 K": 0.945, "300 K": 1.05, "400 K": 1.18, "500 K": 1.26, "600 K": 1.31}}, "dielectric_response": {"method": "Perturbation theory in r²SCAN+rVV10 by our DFT code, on a shifted 2×2×2 mesh, with the ions' part from the harmonic modes at Γ. One soft mode can dominate that part in a cell.", "known_error": "These weren't themselves checked against measurements. In 356 oxide cells both constants were a median 2% above those of a method in VASP, whose static constant erred by about 25% against measured oxides. That one was 1.6 to 1.8 times too high for five of nine films with much La or Zr, and only 0.4 to 0.6 of the four highest measured constants, those of Nb₂O₅, SrTa₂O₆, LaLuO₃ and a bismuth borate.", "electronic_dielectric_constant": 3.5, "static_dielectric_constant": 11.0, "mean_born_charges_e": {"Al": 2.79, "Hf": 4.66, "N": -2.35, "O": -2.11}}, "run_times": ["r²SCAN+rVV10 relaxation, perturbation theory with a field and Allen–Feldman sums in our DFT code (101 atoms): 424 s on 16 vCPUs (AMD EPYC)."]}